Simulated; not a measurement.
{"formula": "CeNiP2", "space_group": "I-4m2", "property": "optical response and colour of a metal", "method": {"name": "r²SCAN", "program": "dft", "known_error": "In our tests on 21 metals, its reflectance near 633 nm missed the measured one by 4 percentage points in the median, but by 19 to 28 in copper, TiN and AuAl₂, and in an earlier test by 38 in VN."}, "notes": ["The spectrum is that of independent particles, without local fields or spin–orbit coupling. The free electrons' damping isn't calculated, but taken as 0.1 eV. The transitions between bands are smeared by 0.1 eV, and their lifetimes, which would smooth peaks and dips, are left out.", "A reflectance is a flat surface's at normal incidence, and the colour is that of its mirror reflection in daylight. They and ε are means over polarisations. The film is free-standing and has that mean ε, and the sunlight is AM1.5G. The sphere is far smaller than the wavelength, and a value for a range is a mean over photon energy.", "Correlation, which makes the electrons of a narrow f band heavier, is left out, so the real plasma energies are probably lower. r²SCAN misplaces the f levels of Ce, so the transitions from or to them are unreliable.", "The lowest plasmon is taken as the first energy at which ε₁ rises through zero with an ε₂ under 2, or under 5 if that zero is sharp. The strongest peak of energy loss can lie far higher. Over 8 eV ε₁ often grazes zero, so the plasmon can be many eV wide, and another zero could have counted. Its energy hasn't been tested against measurement.", "The remaining notes are on the crystal's structure and ground state.", "r²SCAN leaves the 4f electron of trivalent Ce at the Fermi level, which can make an insulator a metal. A partly filled 4f shell has several states in r²SCAN, and a calculation can end in one that is up to 0.1 eV per atom above the lowest."], "caution": "The crystal's structure or ground state is in some doubt; see the notes after the results.", "structure": {"cell": {"a": 3.918, "c": 8.917}, "sites": [["Ce", "2a", 0, 0, 0], ["Ni", "2c", 0, 0.5, 0.25], ["P", "4e", 0, 0, 0.3736]], "relaxed_in": "r²SCAN", "starting_structure": "a guess, made by putting other elements into another crystal's structure, and relaxing or resizing it with learned potentials"}, "values": {"unscreened_plasma_energy_of_free_electrons_eV": 2.18, "least_unscreened_plasma_energy_over_polarisations_eV": 2.04, "polarisation_of_plasmon_and_onset": "none, as they are those of the mean ε", "lowest_plasmon_eV": 17.14, "interband_onset_eV": null, "reflectance_percent": {"450 nm": 43, "550 nm": 48, "633 nm": 50, "650 nm": 51}, "permittivity_at_633_nm": {"ε1": 3.7, "ε2": 19}, "interband_ε2": {"0.5 eV": 20, "0.75 eV": 17, "1 eV": 19, "1.25 eV": 22, "1.5 eV": 34, "2 eV": 19, "3 eV": 11, "5 eV": 8.8}, "colour_CIELAB": {"L*": 75, "a*": 0, "b*": 5, "C*": 5}, "sunlight_absorbed_by_an_opaque_piece_percent": 50, "daylight_through_a_10_nm_film_percent": 26, "width_of_hyperbolic_range_eV": 0.0, "absorption_of_a_small_sphere_in_water_um2_per_um3": {"400 to 700 nm": 15, "700 to 1350 nm": 3.8}, "mean_interband_ε2_from_800_to_2500_nm": 21}, "ground_state": {"method": "r²SCAN", "program": "dft", "energy_above_hull_meV_per_atom": 0, "magnetic_order": "none"}, "notes_on_the_results": {"notes": ["The free electrons' plasma energy is 2.18 eV (2.3 across c and 2.0 along c). The mean ε₁ first rises through zero at 0.45 eV, but with an ε₂ of 27 that is too damped to count as a plasmon. The lowest zero that is sharp, or has little loss, is the plasmon at 17.14 eV.", "Up to 8 eV, the mean ε₂ of the transitions between bands has a local peak of 34 at 1.5 eV. It is already over 1 at 0.3 eV, the lowest energy that is looked at, so no onset is given. A clear window, in which it stays under 1 just above the plasmon, is looked for only where the plasmon lies under 5 eV.", "The absorption of a small sphere of it in water has no strong, clear peak between 0.5 and 5 eV, but rises to 45 μm² per μm³ by 5 eV. The sphere's plasmon needs ε₁ near −3.5 and a small ε₂.", "From 0.42 eV to 0.49 eV, ε₁ is negative for one polarisation and positive for another. But to count as hyperbolic it has to be larger in size than ε₂ in both, and no such range is 0.05 eV wide. Within that stretch it comes nearest at 0.44 eV, where ε is −3.9 + 30i across c and 3.7 + 24i along c.", "The remaining notes are on the crystal's structure and ground state.", "Learned potentials relaxed some other structures of this formula and put them higher, and DFT didn't calculate them, so one may still be lower."]}, "run_times": {"this_property": ["r²SCAN single point with independent-particle optics (4 atoms, 864 k-points, 59 bands, k·p interpolation between the k-points): 67 s on 4 vCPUs (Intel Xeon)."]}}